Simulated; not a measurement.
{"formula": "EuP5O14", "space_group": "P2_1/c", "property": "refractive index and optical absorption", "method": {"name": "r²SCAN by independent particles, moved to HSE06's gap, without excitons, local fields, phonons or spin–orbit coupling", "program": "dft", "known_error": "We have no test on magnets, and in our tests on 54 other crystals with direct gaps over 1.2 eV, it missed the refractive index measured below the gap by 3% on average."}, "notes": ["Spin–orbit coupling, which is left out, splits a partly filled f shell, and may change the gap and this spectrum markedly.", "The onsets share the error of HSE06's gap. We have no test on trivalent europium, whose empty 4f level may set the gap, and in our tests on three chalcogenides of divalent europium, whose gaps start from 4f levels, HSE06 was 1 to 1.5 eV narrower than the measured gap.", "The remaining notes are on the crystal's structure and ground state.", "r²SCAN puts Eu's filled 4f levels too high, which narrows the gap of a compound of divalent Eu or closes it, and its volume can be 5% too small. It also binds trivalent Eu too weakly, by about 0.6 eV for each Eu atom beyond its usual error, in our test against measurement.", "Beside the open 4f shell of trivalent Ce, Eu or Yb, the gap in r²SCAN usually opens at the 4f levels, and was 4 to 8 times too narrow in our tests on five oxides.", "r²SCAN can choose the wrong magnetic order, or give one to a crystal that really has none."], "caution": "Some of these results are doubtful; see the notes after them.", "structure": {"cell": {"a": 8.758, "b": 8.965, "c": 12.974, "beta": 90.61}, "sites": [["Eu", "4e", 0.2214, 0.1894, 0.0016], ["P", "4e", 0.0106, 0.5081, 0.7027], ["P", "4e", 0.1843, 0.7451, 0.4998], ["P", "4e", 0.2518, 0.5468, 0.165], ["P", "4e", 0.276, 0.5518, 0.836], ["P", "4e", 0.4915, 0.0031, 0.8272], ["O", "4e", 0.0304, 0.6865, 0.9926], ["O", "4e", 0.0839, 0.1202, 0.8517], ["O", "4e", 0.0864, 0.5673, 0.2067], ["O", "4e", 0.0884, 0.1156, 0.1495], ["O", "4e", 0.1332, 0.6015, 0.77], ["O", "4e", 0.2084, 0.5823, 0.4983], ["O", "4e", 0.267, 0.0964, 0.3827], ["O", "4e", 0.2736, 0.6936, 0.1014], ["O", "4e", 0.2799, 0.0917, 0.6084], ["O", "4e", 0.2951, 0.6847, 0.9131], ["O", "4e", 0.3596, 0.5792, 0.259], ["O", "4e", 0.4154, 0.5828, 0.7649], ["O", "4e", 0.4161, 0.1155, 0.1241], ["O", "4e", 0.4219, 0.1236, 0.8884]], "relaxed_in": "r²SCAN", "starting_structure": "a calculated one from the Materials Project"}, "values": {"refractive_index_at_long_wavelengths": 1.58, "electronic_permittivity": 2.51, "refractive_index_at_589_nm": 1.6, "refractive_index_at_589_nm_by_polarisation": {"at 24° from c": 1.59, "along b": 1.6, "at 23° from a": 1.61}, "birefringence_at_long_wavelengths": 0.018, "birefringence_at_589_nm": 0.02, "abbe_number": 46, "onset_of_direct_absorption_at_1_per_μm_eV": 3.47, "onset_above_band_gap_eV": 0.03, "onset_of_direct_absorption_at_10_per_μm_eV": 9.83, "direct_absorption_at_589_nm_per_μm": 0, "efficiency_of_an_ideal_solar_cell_0.5_μm_thick_by_direct_absorption_percent": 1.3}, "ground_state": {"method": "r²SCAN", "program": "dft", "energy_above_hull_meV_per_atom": 0, "magnetic_order": "ferromagnetic", "kind_of_order_is_decided_in_this_method": false}, "notes_on_the_results": {"notes": ["Every transition is moved up by 2.80 eV, which makes the least direct gap 3.44 eV, as in HSE06. That is also its band gap.", "The transition across r²SCAN's least direct gap, at Γ, is forbidden or nearly so: its Kane energy 2|p|²/m is under 0.01 eV. No transition at that point up to 3.0 eV higher has a mean Kane energy of 1 eV.", "Some polarisation reaches 1 per μm at 3.46 eV, and at 3.65 eV all of them do, a spread of 0.20 eV. The first polarisation lies at 23° from c and the last nearly perpendicular to the ab plane, 32° apart. In between, the strongest absorption falls back to 1.0 per μm, at 3.59 eV.", "Up to 10 eV, the mean ε₂, smoothed by 0.1 eV, has a peak of 0.48 at 3.8 eV.", "The shift exceeds the gap that it corrects, so the strength of the absorption near the edge is uncertain. Where that absorption is strong, the index is uncertain too, even at long wavelengths. In a magnet one shift for all transitions is crude, and those within an ion's own shell, which colour many such crystals, are missing. r²SCAN misplaces the f levels of Eu, so the transitions from or to them are unreliable.", "The remaining notes are on the crystal's structure and ground state.", "Learned potentials relaxed some other structures of this formula and put them higher, and DFT didn't calculate them, so one may still be lower.", "Its Eu has a moment of about 6 μB, which marks it as trivalent, or nearly so. The real trivalent ion has no moment in its ground state, since its orbital moment, which is left out here, cancels its spin. r²SCAN also puts its one empty majority-spin 4f level at or just above the Fermi level, which closes any real gap or makes it far too narrow.", "The magnetic order is undecided, since the lowest states are too close to rank with confidence."]}, "run_times": {"this_property": ["HSE06 single point with band energies (80 atoms, 4 k-points, bands at 4 k-points, spin-polarised): 3.7 min on 32 vCPUs (Intel Xeon).", "r²SCAN single point with independent-particle optics (80 atoms, 36 k-points, 18-point k-mesh for the optics, 536 bands, k·p interpolation between the k-points, spin-polarised): 5.9 min on 16 vCPUs (Intel Xeon).", "r²SCAN single point with independent-particle optics (80 atoms, 36 k-points, 1 k-point for the optics, 147 empty bands, spin-polarised): 6.1 min on 16 vCPUs (AMD EPYC).", "Together these used 5.2 vCPU-hours."]}}